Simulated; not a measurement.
{"formula": "C2H4K2N2O5", "space_group": "P2_1/c", "property": "point defect", "of": {"defect": "F on O's site", "site": ["O", "4e", 0.4444, 0.6596, 0.0305]}, "method": {"name": "r²SCAN+rVV10 supercell at one k-point, searched from several starting structures in PBEsol, corrected for its size, and set against HSE06's band edges", "program": "VASP 6.6.1, with our DFT code for the band edges and the permittivity, and pydefect 0.10.1 for the correction"}, "notes": ["Only the nearest neighbours are listed, so longer bonds may be left out.", "The remaining notes are on the crystal's structure and ground state.", "The gap in r²SCAN+rVV10 is typically 20 to 30% too narrow, by our tests."], "caution": "Some of these results are doubtful; see the notes after them.", "values": {"stable_charges": null, "transition_levels": null, "formation_energy_with_fermi_level_at_valence_band_top_eV": null, "formation_energy_with_fermi_level_in_mid_gap_eV": null}, "structure": {"cell": {"a": 7.73, "b": 13.367, "c": 7.045, "beta": 109.96}, "sites": [["K", "4e", 0.1192, 0.0286, 0.3225], ["K", "4e", 0.1868, 0.7376, 0.22], ["C", "4e", 0.1841, 0.1896, 0.7397], ["C", "4e", 0.3493, 0.1236, 0.8556], ["O", "4e", 0.0381, 0.1482, 0.6319], ["O", "4e", 0.1916, 0.595, 0.5137], ["O", "4e", 0.2086, 0.2176, 0.2639], ["O", "4e", 0.2665, 0.5366, 0.2054], ["O", "4e", 0.4444, 0.6596, 0.0305], ["N", "4e", 0.2594, 0.5067, 0.5222], ["N", "4e", 0.2959, 0.0199, 0.8635], ["H", "4e", 0.4089, 0.1508, 1.0101], ["H", "4e", 0.4176, 0.6055, 0.1094], ["H", "4e", 0.4524, 0.1261, 0.7814], ["H", "4e", 0.4279, 0.1806, 0.3941]], "relaxed_in": "r²SCAN+rVV10", "starting_structure": "a measured one from the Crystallography Open Database"}, "ground_state": {"method": "r²SCAN+rVV10", "program": "our DFT code", "energy_above_hull_meV_per_atom": 331, "magnetic_order": "none"}, "notes_on_the_results": {"notes": ["Charges from +1 to −1 were calculated, in a supercell of 120 atoms whose images lie 8.5 Å apart. There, at one mean-value k-point, away from Γ, VASP relaxed 14 defect structures with PBEsol, and then, with r²SCAN+rVV10, the best at each charge that the defect held. A relaxation stops, often at its first step in the second functional, once it is predicted to gain under 4 meV more in the first or 8 meV in the second, and that gain is counted. One that runs out of steps may have up to 50 meV left. The size correction (after Kumagai and Oba) uses a static permittivity of 4.5 to 5.5 by axis. Of three sites it is on the one that is lowest at a charge of +1, by 1.43 and 1.56 eV in PBEsol. Its other charges were started only there, and on another site its levels may differ. Of the five sites that O has, only three were calculated.", "The band edges are HSE06's, by our DFT code, 4.5 eV apart. Aligned by the mean electrostatic potential, HSE06's valence-band top lies 0.56 eV below r²SCAN+rVV10's, and its conduction-band bottom 0.50 eV above r²SCAN+rVV10's, whose gap is 3.44 eV with the supercell's settings. Unless it is said below, a deep level stays put while those edges move, so its depth changes by that edge's shift.", "The defect's levels aren't settled, since at a charge of 0 and −1 a run didn't finish or didn't settle.", "The study goes on without counting those runs of the defect, so none of the numbers below is settled. As the Fermi level rises through the gap, the defect's charge goes from +1 to 0, then −1. (+1/0) lies 1.58 eV above the valence-band top and 2.93 eV below the conduction-band bottom: its electron traps itself on and around one N (one with 1 N and 1 O neighbours). That comes from the closed shell's own orbital, counted from the band edge, which avoids the self-interaction that spreads such a carrier. This level moves with that edge, so HSE06's shift is no part of its depth. (0/−1) isn't settled: it comes out 3.76 eV above the valence-band top and 0.75 eV below the conduction-band bottom, but would move towards the trapped electron's level by as much as that one is too deep. The crossing (+1/−1) doesn't depend on that, and lies 2.67 eV above the valence-band top. A missing state could only deepen the donor level.", "At a charge of +1, it has 2 H at 1.35 to 1.37 Å, where O had 2 H at 0.98 Å, and lies 0.5 Å off the site, and 2 H atoms have moved 0.6 to 0.7 Å away from the defect's site. At a charge of −1, it has 1 H at 1.74 Å, where O had 2 H at 0.98 Å (of which 2 H are now 2.29 to 2.57 Å away), and lies 1.1 Å off the site, and one H atom has moved 1.2 Å off its site. At a charge of 0 the defect has the trapped electron. 40% of its orbital is on one N, with 34% in all on two O and 16% on another N nearby. The first N's bond to O, of 1.27 Å, lengthens by 0.04 Å, and its bond to N, of 1.29 Å, lengthens by 0.08 Å. The N moves 0.28 Å relative to those neighbours.", "Formation energy, not settled: 0.86 eV with the Fermi level in mid-gap (−0.71 eV at the valence-band top and 0.12 eV at the conduction-band bottom), with chemical potentials, counted from the elements at 0 K, of −3.65 eV for F and −2.31 eV for O, in equilibrium with solid K₂CO₃ from the Materials Project, solid KHCO₃ from the Materials Project, solid NH₄CH₂O₂N from the Materials Project, solid K₂C₃O₃N₃H and solid K₃(CO₃)F from the Materials Project. By these energies the crystal can't form from H₂, N₂ and O₂ at 1000 K and 1 bar (−0.71 eV for H, −1.03 eV for N and −1.10 eV for O), so, of the growths that its competing phases allow, the one that needs the least of those gases is taken, whether or not it is the best. Where the energy is below zero, the defect would form until it had moved the Fermi level. These energies put the crystal 329 meV per atom above its competing phases of other formulas, so it is taken as level with them, which narrows the chemical potentials' range or fixes them.", "At a charge of 0 the defect can capture a hole from the valence-band top, which frees 1.58 eV. Its luminescence isn't settled, since its levels aren't, so these numbers are only for information. The atoms then move, by 3.0 amu^½ Å in mass-weighted distance, and give 1.21 eV to phonons, so the emission peaks at 0.36 eV. Of that relaxation, 0.33 eV is the correction for the cell's size, mostly for the ions' polarisation beyond it. The motion and its forces are only those within the cell. By the forces that set off that motion, the phonons' mean energy is 97 meV, and so the Huang–Rhys factor is 12. That makes the band 0.81 eV wide at half its height in the cold, and 0.83 eV at 300 K. The two states' parabolas cross 0.03 eV up, which is the classical barrier to capture without light. Any error in HSE06's gap passes into these energies.", "At a charge of 0 and −1 at least one starting structure didn't settle, or rearranged the whole cell, and is left out."], "on_the_method": {"known_error": "Twenty donors' levels were 0.15 eV from measured ones on average, but the seven deeper than 0.1 eV were 0.4 off and the worst 1.4; formation energies were 0.5 eV off for Schottky and Frenkel pairs, nearly all in halides, and a like calculation of neutral oxygen vacancies was 0.8 eV off."}}, "run_times": {"this_property": ["Our DFT code, r²SCAN single point, 2 runs (60 atoms): 10 s (20 k-points) and 21 s (60 k-points) on 16 vCPUs (AMD EPYC).", "Our DFT code, r²SCAN single point with band energies, 3 runs (60 atoms): from 14 s (32 k-points, bands at 4 k-points) to 28 s (20 k-points, bands at 81 k-points) on 16 vCPUs (AMD EPYC), summing to 67 s.", "Our DFT code, HSE06 single point with band energies (60 atoms, 10 k-points, bands at 2 k-points): 2.9 min on 32 vCPUs (AMD EPYC).", "Our DFT code, r²SCAN DFPT Γ-point phonons, permittivity and Born charges with their ground state (60 atoms, 20 k-points, further k-points of its own for the field's response): 3.7 min on 16 vCPUs (AMD EPYC).", "pydefect, finite-size charge corrections, 21 runs: 2 to 5 s each on 4 vCPUs (AMD EPYC), summing to 64 s.", "Its runs, timed or not, include those on the perfect crystal, and any on an element, but not those behind its hull of competing phases."]}}